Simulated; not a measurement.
{"formula": "SrCa4P8", "space_group": "C2/m", "property": "doping limits", "method": {"name": "r²SCAN supercells of the charged native defects, at one k-point, corrected for their size, and set against HSE06's band edges", "program": "VASP 6.6.1, with our DFT code for the band edges and the permittivity, and pydefect 0.10.1 for the correction", "known_error": "Where two crystals' limits differed by 0.75 eV or more, the one with the lower value had reached the higher measured carrier density in 26 of 26 p-type pairs, mostly against three oxides, and 36 of 47 n-type ones, and in wide gaps the limits can be too hopeful by 0.7 eV or more."}, "notes": ["A limit is the Fermi level at which the first of these native defects costs nothing, and says nothing of whether a dopant dissolves or is shallow.", "The remaining notes are on the crystal's structure and ground state.", "The gap in r²SCAN is typically 20 to 30% too narrow, by our tests."], "caution": "Some of these results are doubtful; see the notes after them.", "structure": {"cell": {"a": 6.993, "b": 11.929, "c": 7.545, "beta": 107.18}, "sites": [["Sr", "2a", 0, 0, 0], ["Ca", "4g", 0, 0.3262, 0], ["Ca", "4h", 0, 0.1645, 0.5], ["P", "4i", 0.2805, 0, 0.7425], ["P", "4i", 0.4486, 0, 0.3386], ["P", "8j", 0.2221, 0.3453, 0.7332]], "relaxed_in": "r²SCAN", "starting_structure": "a calculated one, made by putting other elements into a structure from the Materials Project or the Crystallography Open Database and relaxing it with the learned potential PET-OMat"}, "values": {"host_band_gap_eV": 1.87, "p_type_limit_above_valence_band_eV": -0.18, "n_type_limit_below_conduction_band_eV": -0.14, "growth_for_these_limits": "the only one that competing phases leave"}, "ground_state": {"method": "r²SCAN", "program": "our DFT code", "energy_above_hull_meV_per_atom": 7, "magnetic_order": "none"}, "notes_on_the_results": {"notes": ["The limits are from vacancies of Sr, Ca and P; the vacancy of a whole P₈ group; interstitial Sr, Ca and P; the antisites Sr on P, Ca on P, P on Sr and P on Ca. Net charges are in brackets, with any spin. The elements' usual charges are no guide here, so each is taken with its electrons paired at growing charges of both signs, up to one that is too great for it, and beyond 4 only as far as its ions' full charges lead. One that involves only Sr or Ca keeps its usual charge, though. Unpaired electrons are tried where one of those states has a level for them. A listed state needn't be the defect's stable one anywhere in the gap, and at a high charge may include carriers that the host traps beside it. A defect that rebuilds its bonds in a way that wasn't calculated may cost less, which would make a limit too hopeful. No group was calculated as an interstitial. The supercell has 52 atoms, and its images lie 11.0 Å apart. There, at one mean-value k-point, away from Γ, VASP relaxed 180 defect structures with PBEsol, and then, with r²SCAN, each defect's best at each charge that it held. A relaxation stops, often at its first step in the second functional, once it is predicted to gain under 4 meV more in the first or 8 meV in the second, and that gain is counted. One that runs out of steps may have up to 50 meV left. The size correction (after Kumagai and Oba) uses a static permittivity of 14.0 to 15.9 by axis.", "Aligned by the mean electrostatic potential, HSE06's valence-band top lies 0.32 eV below r²SCAN's, and its conduction-band bottom 0.15 eV above r²SCAN's, whose gap is 1.40 eV with the supercell's settings. The chemical potentials are bounded by the crystal's competing phases, calculated in our DFT code with r²SCAN at 0 K. Any lower form of its own formula is ignored. These energies put the crystal 7 meV per atom above its competing phases of other formulas, which is within the functional's error, so it is taken as level with them, which narrows the chemical potentials' range or fixes them.", "p-type limit: −0.18 eV, counted from the valence-band top into the gap, and so inside the band. Only with the Fermi level there would the P vacancy (3+) cost nothing. By HSE06's edges that is too near the edge to tell whether p-type doping is hindered. This is with chemical potentials, counted from the elements at 0 K, of −2.30 eV for Sr, −2.36 eV for Ca and −0.28 eV for P, in equilibrium with solid Ca₅P₈ from the Materials Project, solid SrP₂ from the Materials Project and solid Sr₃P₄ from the Materials Project.", "In that growth, with the Fermi level at the valence-band top, the formation energies, in the order in which the donors would pin it, are 0.54 eV for the P vacancy (3+), 0.42 eV for the P vacancy (2+, spin 1/2), 1.04 eV for P on Ca (3+), 0.39 eV for the P vacancy (+), 1.18 eV for interstitial P (3+), 2.28 eV for Sr on P (5+), 1.92 eV for interstitial P (4+, spin 1/2), 1.44 eV for P on Sr (3+), 2.50 eV for Ca on P (5+), 1.14 eV for P on Ca (2+, spin 1/2), 1.20 eV for interstitial P (2+, spin 1/2), 2.43 eV for Ca on P (4+, spin 1/2), 2.18 eV for Ca on P (3+), 2.21 eV for Sr on P (3+), 1.83 eV for P on Sr (2+, spin 1/2), 9.46 eV for the P₈ vacancy (9+, spin 1/2), 1.07 eV for P on Ca (+), 8.67 eV for the P₈ vacancy (8+), 3.31 eV for interstitial Sr (3+, spin 1/2), 2.31 eV for interstitial Ca (2+), 8.28 eV for the P₈ vacancy (7+, spin 1/2), 8.15 eV for the P₈ vacancy (6+, spin 1), 1.37 eV for interstitial P (+), 2.82 eV for Sr on P (2+, spin 1/2), 2.84 eV for Ca on P (2+, spin 1/2), 3.15 eV for interstitial Sr (2+), 8.40 eV for the P₈ vacancy (5+, spin 1/2), 1.92 eV for P on Sr (+), 9.85 eV for the P₈ vacancy (4+), 3.01 eV for Sr on P (+), 3.06 eV for Ca on P (+, spin 1), 9.99 eV for the P₈ vacancy (3+, spin 1/2), 3.40 eV for interstitial Ca (+, spin 1/2) and 11.80 eV for the P₈ vacancy (2+). Where a defect costs more at a greater charge, by these energies it never takes that charge with the Fermi level in the gap. Around the P vacancy (3+), one P atom nearby moves 1.1 Å away from the site, and then has 4 P at 2.11 to 2.40 Å.", "n-type limit: −0.14 eV, counted from the conduction-band bottom into the gap, and so inside the band. Only with the Fermi level there would the Sr vacancy (2−) cost nothing. By HSE06's edges that is too near the edge to tell whether n-type doping is hindered. This is in the same growth.", "In that growth, with the Fermi level at the conduction-band bottom, the formation energies, in the order in which the acceptors would pin it, are 0.28 eV for the Sr vacancy (2−), 0.29 eV for the Ca vacancy (2−), 0.69 eV for Ca on P (3−), 1.21 eV for Sr on P (3−), 1.74 eV for P on Ca (3−), 1.20 eV for Ca on P (2−, spin 1/2), 1.88 eV for P on Sr (3−), 1.65 eV for P on Ca (2−, spin 1/2), 2.52 eV for the P vacancy (3−), 1.76 eV for P on Sr (2−, spin 1/2), 1.77 eV for Sr on P (2−, spin 1/2), 5.05 eV for P on Ca (5−), 2.62 eV for the P vacancy (2−, spin 1/2), 4.10 eV for interstitial P (3−), 1.43 eV for the Sr vacancy (−, spin 1/2), 1.48 eV for the Ca vacancy (−, spin 1/2), 1.72 eV for P on Ca (−), 1.88 eV for interstitial P (−), 2.04 eV for P on Sr (−), 2.08 eV for Ca on P (−), 2.44 eV for the P vacancy (−) and 2.66 eV for Sr on P (−). Where a defect costs more at a greater charge, by these energies it never takes that charge with the Fermi level in the gap. Around the Sr vacancy (2−), its 8 nearest P (at first 2.99 to 3.41 Å away) move by under 0.05 Å on average.", "Sr on P (4+) is left out, since it doesn't hold that charge here, and takes electrons from the valence band or from distant atoms. The P₈ vacancy (2−), the P₈ vacancy (−), interstitial P (2−), interstitial P (4−), P on Sr (5−), P on Sr (4−) and P on Ca (4−) are left out, since each doesn't hold that charge here, and gives electrons to the conduction band or to distant atoms. Whether a defect holds a charge was tested only in PBEsol or r²SCAN, so a state that is left out might be held with the Fermi level between r²SCAN's band edge and HSE06's. Both limits lie beyond r²SCAN's own band edges, so such a state could pin the Fermi level sooner. A hole or an electron in a wide orbital that is made of a band's own states is taken to move with that band's edge from r²SCAN to HSE06. The formation energies above include that change, which is 0.29 eV for the P₈ vacancy (2+), 0.29 eV for the P₈ vacancy (4+), 0.15 eV for the P₈ vacancy (3+, spin 1/2), 0.32 eV for interstitial P (4+, spin 1/2), 0.29 eV for the P vacancy (−) and 0.29 eV for P on Ca (5−)."]}, "run_times": {"this_property": ["Our DFT code, r²SCAN single point (13 atoms, 32 k-points): 6 s on 4 vCPUs (AMD EPYC).", "Our DFT code, HSE06 single point with band energies (13 atoms, 63 k-points, bands at 6 k-points): 4.2 min on 16 vCPUs (AMD EPYC).", "Our DFT code, r²SCAN single point with band energies (13 atoms, 63 k-points, bands at 4 k-points): 9 s on 4 vCPUs (AMD EPYC).", "Our DFT code, r²SCAN DFPT Γ-point phonons, permittivity and Born charges with their ground state (13 atoms, 84 k-points, further k-points of its own for the field's response): 66 s on 16 vCPUs (AMD EPYC).", "pydefect, finite-size charge corrections, 244 runs: 2 to 4 s each on 4 vCPUs, summing to 11 min.", "Its runs, timed or not, include those on the perfect crystal, and any on an element, but not those behind its hull of competing phases."]}}